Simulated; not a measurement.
{"formula": "ZnIn2TiO6", "space_group": "R3", "property": "effective masses", "method": {"name": "r²SCAN without spin–orbit coupling or phonons, as the bare bands' conductivity masses, averaged over each edge's carriers at 300 K", "program": "The DFT code and BoltzTraP2 26.3.1", "known_error": "In our tests against HSE06 with spin–orbit coupling, r²SCAN's mean masses were 8% off for the electrons of 12 semiconductors and 13% off for the holes of nine, which were mostly too light."}, "notes": ["A carrier's mass is the harmonic mean over directions.", "The distance to the next band is the least at one k-point, among the states within 0.1 eV of the edge.", "Coordinates of k are in the reciprocal axes of the conventional cell.", "The remaining notes are on the crystal's structure and ground state.", "The gap in r²SCAN is typically 20 to 30% too narrow, by our tests."], "caution": "The crystal's structure or ground state is in some doubt; see the notes after the results.", "values": {"electron_mass_mₑ": 0.41, "electron_masses_by_direction_mₑ": {"in the ab plane": 0.34, "along c": 0.67}, "electron_density_of_states_mass_mₑ": 0.41, "effective_density_of_conduction_states_at_300_K_per_cm3": 6.6e+18, "conduction_bottom_at": "Γ", "distance_to_the_next_conduction_band_eV": 0.6, "hole_mass_mₑ": 1.9, "hole_masses_by_direction_mₑ": {"in the ab plane": 1.5, "along c": 4.3}, "hole_density_of_states_mass_mₑ": 3.3, "effective_density_of_valence_states_at_300_K_per_cm3": 1.5e+20, "valence_top_at": "near k = (0, 0, 1.07)", "distance_to_the_next_valence_band_eV": 0.0}, "structure": {"cell": {"a": 5.313, "c": 14.198}, "sites": [["Zn", "3a", 0, 0, 0], ["In", "3a", 0, 0, 0.2727], ["In", "3a", 0, 0, 0.7727], ["Ti", "3a", 0, 0, 0.4857], ["O", "9b", 0, 0.3687, 0.2114], ["O", "9b", 0.0511, 0.6822, 0.0506]], "relaxed_in": "r²SCAN", "starting_structure": "a calculated one from the Alexandria database"}, "ground_state": {"method": "r²SCAN", "program": "dft", "energy_above_hull_meV_per_atom": 49, "magnetic_order": "none"}, "notes_on_the_results": {"notes": ["The remaining notes are on the crystal's structure and ground state.", "The crystal's relaxation moved far from the starting structure."]}, "run_times": {"this_property": ["r²SCAN single point with band energies (10 atoms, 98 k-points, bands at 78 k-points): 14 s on 4 vCPUs (AMD EPYC).", "r²SCAN single point with band energies, 4 runs (10 atoms, 98 k-points): from 7 s (bands at 320 k-points) to 14 s (bands at 290 k-points) on 16 vCPUs (AMD EPYC), summing to 44 s.", "BoltzTraP2, band interpolation and Boltzmann transport (10 atoms, 3 bands, 598 irreducible k-points): 9 s on 4 vCPUs (Intel Xeon).", "Together these used 13 vCPU-minutes."]}}